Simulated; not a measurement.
{"formula": "MoFeSi", "space_group": "F-43m", "property": "optical response and colour of a metal", "method": {"name": "r²SCAN", "program": "dft", "known_error": "In our tests on 21 metals, its reflectance near 633 nm missed the measured one by 4 percentage points in the median, but by 19 to 28 in copper, TiN and AuAl₂, and in an earlier test by 38 in VN."}, "notes": ["The spectrum is that of independent particles, without local fields or spin–orbit coupling. The free electrons' damping isn't calculated, but taken as 0.1 eV. The transitions between bands are smeared by 0.1 eV, and their lifetimes, which would smooth peaks and dips, are left out.", "A reflectance is a flat surface's at normal incidence, and the colour is that of its mirror reflection in daylight. They and ε are means over polarisations. The film is free-standing and has that mean ε, and the sunlight is AM1.5G. The sphere is far smaller than the wavelength, and a value for a range is a mean over photon energy. The dip is the lowest clear local minimum from 390 to 750 nm, and its place is only rough.", "The remaining notes are on the crystal's structure and ground state.", "r²SCAN puts the magnetic metals Cr, Fe and Co too low in energy beside many of their compounds, so one that has been made can seem unstable, most of all where that element is among its competing phases."], "caution": "Some of these results are doubtful; see the notes after them.", "values": {"unscreened_plasma_energy_of_free_electrons_eV": null, "lowest_plasmon_eV": null, "interband_onset_eV": 0.66, "reflectance_percent": {"450 nm": 53, "550 nm": 59, "633 nm": 68, "650 nm": 69}, "permittivity_at_633_nm": {"ε1": 0.17, "ε2": 51}, "dip_in_reflectance": {"wavelength_nm": 480, "reflectance_percent": 52}, "interband_ε2": {"0.5 eV": 0.03, "0.75 eV": 2.8, "1 eV": 8.4, "1.25 eV": 12, "1.5 eV": 20, "2 eV": 45, "3 eV": 23, "5 eV": 11}, "colour_CIELAB": {"L*": 82, "a*": 4, "b*": 6, "C*": 7}, "sunlight_absorbed_by_an_opaque_piece_percent": 42, "daylight_through_a_10_nm_film_percent": 13, "absorption_of_a_small_sphere_in_water_um2_per_um3": {"400 to 700 nm": 8.2, "700 to 1350 nm": 0.81}, "mean_interband_ε2_from_800_to_2500_nm": 8.8}, "structure": {"cell": {"a": 5.502}, "sites": [["Mo", "4a", 0, 0, 0], ["Fe", "4c", 0.25, 0.25, 0.25], ["Si", "4b", 0.5, 0.5, 0.5]], "relaxed_in": "r²SCAN", "starting_structure": "a calculated one from the Open Quantum Materials Database"}, "ground_state": {"method": "r²SCAN", "program": "dft", "energy_above_hull_meV_per_atom": 110, "magnetic_order": "none"}, "notes_on_the_results": {"notes": ["In this method it is a semimetal, whose few free carriers depend on how the Fermi level is smeared. Their plasma energy comes out about 0.8 eV, which is too rough to count as a value, and the plasmon gets none either.", "Up to 8 eV, the mean ε₂ of the transitions between bands has local peaks of 74 at 1.8 eV and 30 at 3.2 eV. It first reaches 1 at 0.66 eV.", "Between 0.5 and 5 eV, a small sphere of it in water absorbs with its most prominent peak at 3.80 eV, where its cross-section for each volume is 23 μm² per μm³ and ε is −2.0 + 18i. By 5 eV that cross-section has risen further, to 47. The sphere's plasmon needs ε₁ near −3.5 and a small ε₂.", "The remaining notes are on the crystal's structure and ground state.", "The crystal lies 110 meV per atom above another structure of this formula, one from our own calculations in space group Cmcm.", "The ground state's bands, in r²SCAN, touch or overlap only slightly, and that functional can close a real gap."]}, "run_times": {"this_property": ["r²SCAN single point with independent-particle optics (3 atoms, 11×11×11 k-mesh, 41 bands, k·p interpolation between the k-points): 15 s on 4 vCPUs (AMD EPYC)."]}}